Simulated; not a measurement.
{"formula": "RbPuVS4", "space_group": "P2_1/m", "property": "effective masses", "method": {"name": "r²SCAN+rVV10 without spin–orbit coupling or phonons, as the bare bands' conductivity masses, averaged over each edge's carriers at 300 K", "program": "The DFT code and BoltzTraP2 26.3.1"}, "notes": ["A carrier's mass is the harmonic mean over directions.", "The distance to the next band is the least at one k-point, among the states within 0.1 eV of the edge.", "A density-of-states mass is that of one band with both spins which would hold as many carriers.", "The moments are held in their order, which a real crystal may have lost at 300 K. Another order, even of nearly the same energy, can halve or double a heavy mass.", "In reality an actinide's 5f bands are much changed by spin–orbit coupling and by correlation, which are left out, so the figures for any edge that is made of them are only a rough guide.", "Coordinates of k are in the reciprocal axes of the conventional cell.", "The remaining notes are on the crystal's structure and ground state.", "A partly filled 5f shell has several states in r²SCAN, and a calculation can end in one that is up to 0.1 eV per atom above the lowest, with another gap and another ranking of the magnetic orders.", "r²SCAN puts the filled 5f levels of plutonium too high and the empty ones too low, so the real gap may be much wider than r²SCAN's.", "r²SCAN+rVV10 can choose the wrong magnetic order, or give one to a crystal that really has none."], "caution": "Some of these results are doubtful; see the notes after them.", "values": {"electron_mass_mₑ": 5.1, "electron_masses_by_direction_mₑ": {"at 6° from the normal to the bc plane": 3.6, "along b": 3.9, "at 6° from c": 16}, "electron_density_of_states_mass_mₑ": 4.5, "effective_density_of_conduction_states_at_300_K_per_cm3": 2.4e+20, "conduction_bottom_at": "zone-boundary point k = (0.5, 0, −0.5)", "distance_to_the_next_conduction_band_of_its_spin_eV": 0.0, "distance_to_the_conduction_bottom_of_the_other_spin_eV": 0.75, "hole_mass_mₑ": 10, "hole_masses_by_direction_mₑ": {"along b": 7.1, "at 13° from a": 8.2, "at 13° from the normal to the ab plane": 39}, "hole_density_of_states_mass_mₑ": 7.9, "effective_density_of_valence_states_at_300_K_per_cm3": 5.5e+20, "valence_top_at": "near k = (0.47, 0.24, −0.08)", "distance_to_the_next_valence_band_of_its_spin_eV": 0.0, "distance_to_the_valence_top_of_the_other_spin_eV": 1.64}, "structure": {"cell": {"a": 6.498, "b": 6.543, "c": 8.932, "beta": 108.62}, "sites": [["Rb", "2e", 0.2369, 0.25, 0.4389], ["Pu", "2e", 0.2718, 0.25, 0.9462], ["V", "2e", 0.7203, 0.25, 0.8281], ["S", "2e", 0.9226, 0.25, 0.0723], ["S", "2e", 0.9139, 0.25, 0.6679], ["S", "4f", 0.4917, 0.5077, 0.7916]], "relaxed_in": "r²SCAN+rVV10", "starting_structure": "a calculated one from the Alexandria database"}, "ground_state": {"method": "r²SCAN+rVV10", "program": "dft", "energy_above_hull_meV_per_atom": 58, "magnetic_order": "ferromagnetic", "kind_of_order_is_decided_in_this_method": false}, "notes_on_the_results": {"notes": ["HSE06 puts the conduction bottom at zone-boundary point k = (0.5, 0, 0), so the electrons' masses may differ from these.", "The gap of these bands, 0.19 eV, is well under HSE06's, 1.53, so their edges may be other states than the real ones, or have other shapes.", "The real crystal may be a metal, without these band edges.", "The remaining notes are on the crystal's structure and ground state.", "The ground state's moments on plutonium are the spins alone, without the orbital moments that spin–orbit coupling brings. The real moments on plutonium, and their order, may be quite different, or they may vanish.", "The magnetic order is undecided, since the states that were compared may fill their orbitals differently."], "on_the_method": {"known_error": "We have no test on magnets or on bands as narrow as its electrons' and holes', whose masses depend strongly on the functional, and whose real carriers often hop as small polarons."}}, "run_times": {"this_property": ["r²SCAN+rVV10 single point with band energies, 6 runs (14 atoms, 120 k-points, spin-polarised): from 5.2 min (bands at 1 k-point) to 9.7 min (bands at 283 k-points) on 16 vCPUs (Intel Xeon), summing to 44 min.", "BoltzTraP2, band interpolation and Boltzmann transport (14 atoms, 11 bands, 551 irreducible k-points): 7 s on 4 vCPUs (AMD EPYC).", "Together these used 12 vCPU-hours."]}}